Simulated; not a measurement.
{"formula": "YbNbO4", "space_group": "C2/c", "property": "dielectric response", "method": {"name": "r²SCAN finite displacements for the vibrations and the Born charges, by forces and Berry phases, and HSE06 perturbation theory for the electronic permittivity, at 0 K, in its magnetic order", "program": "dft", "known_error": "In our tests of this method on magnetic insulators in which HSE06 gave a value, most of them with a U, the electronic permittivity was typically 5% from the measured one (12 crystals, whose mean errors reached 10%), and the static one typically 7% (15, many measured at room temperature, whose mean errors reached 21%)."}, "notes": ["Perturbation theory here doesn't take r²SCAN with spin, so the electronic permittivity is HSE06's, on the same structure.", "The indices and the reflectance, at normal incidence, hold well below the gap and above the vibrations, and the polarisability is by Clausius and Mossotti's relation. A single permittivity is a mean over directions, and the single index and the reflectance follow from the mean electronic permittivity. The principal indices are listed lowest first, and the birefringence is their spread.", "Tensors have x along a and y in the plane of a and b, and a Born tensor is that of the atom at its site's listed position, with a row for each direction of the field. An element's sites are numbered in the structure's order.", "The listed frequencies are harmonic, at Γ and transverse, with each degenerate set given once. Stability away from Γ wasn't calculated.", "The values leave out spin–orbit coupling.", "The remaining notes are on the crystal's structure and ground state.", "r²SCAN binds trivalent Yb too weakly, by about 0.6 eV for each Yb atom beyond its usual error, and divalent YbCl₂ by 0.4, in our tests against measurement. It also puts Yb's filled 4f levels too high, which narrows the gap of a compound of divalent Yb or closes it.", "Beside the open 4f shell of trivalent Ce, Eu or Yb, the gap in r²SCAN usually opens at the 4f levels, and was 4 to 8 times too narrow in our tests on five oxides.", "With spin–orbit coupling a gap in r²SCAN is usually too narrow, so it needn't be nearer the real one than the gap without.", "r²SCAN can choose the wrong magnetic order, or give one to a crystal that really has none."], "caution": "Some of these results are doubtful; see the notes after them.", "structure": {"cell": {"a": 7.029, "b": 10.821, "c": 5.065, "beta": 132.15}, "sites": [["Yb", "4e", 0, 0.1279, 0.25], ["Nb", "4e", 0, 0.6099, 0.25], ["O", "8f", 0.1652, 0.2871, 0.6652], ["O", "8f", 0.2485, 0.4685, 0.2053]], "relaxed_in": "r²SCAN", "starting_structure": "a calculated one from the Materials Project"}, "values": {"static_permittivity": 19.2, "electronic_permittivity": 4.38, "ionic_permittivity": 14.8, "refractive_index": 2.09, "principal_refractive_indices": [2.057, 2.067, 2.155], "birefringence": 0.098, "reflectance_below_the_gap": 0.125, "electronic_polarisability_Å3_per_formula_unit": 9.03, "static_permittivity_tensor": [[23.4, 0, -5.3], [0, 14.2, 0], [-5.3, 0, 20.1]], "electronic_permittivity_tensor": [[4.5, 0, -0.18], [0, 4.23, 0], [-0.18, 0, 4.42]], "born_charges_e": [{"site": "Yb", "mean": 4.19, "tensor": [[4.38, 0, -0.09], [0, 3.92, 0], [0.36, 0, 4.26]]}, {"site": "Nb", "mean": 5.73, "tensor": [[5.98, 0, -0.44], [0, 5.46, 0], [-1.03, 0, 5.76]]}, {"site": "O1", "mean": -2.48, "tensor": [[-3.4, 1.03, 0.34], [1.01, -2.51, -0.5], [0.4, -0.37, -1.53]]}, {"site": "O2", "mean": -2.48, "tensor": [[-1.78, 0.07, -0.07], [-0.05, -2.18, -0.75], [-0.06, -0.76, -3.48]]}], "infrared_active_frequencies_cm-1": [146, 159, 167, 185, 194, 236, 288, 338, 382, 450, 540, 570, 620, 645, 786], "permittivity_that_each_adds": [0.12, 4.11, 2.28, 0.89, 1.09, 1.92, 0.05, 0.66, 0.46, 0.64, 0.07, 1.17, 0.48, 0.87, 0.03], "other_optical_frequencies_cm-1": [118, 118, 126, 179, 194, 224, 244, 324, 338, 340, 386, 427, 441, 471, 662, 682, 698, 803], "highest_polar_longitudinal_frequency_cm-1": 856}, "ground_state": {"method": "r²SCAN", "program": "dft", "energy_above_hull_meV_per_atom": 0, "magnetic_order": "ferromagnetic", "kind_of_order_is_decided_in_this_method": false}, "notes_on_the_results": {"notes": ["Of the 14.8 that the ions add to the mean permittivity, 4.11 comes from the vibration at 159 cm⁻¹ (kinetic energy 84% O and 14% Nb), 2.28 from that at 167 cm⁻¹ (88% O) and 1.92 from that at 236 cm⁻¹ (90% O). The lowest vibration that adds 0.1 or more is at 146 cm⁻¹ (50% Nb, 39% Yb and 11% O), and adds 0.12. The polar vibrations' mean frequency, weighted by what each adds and taken over inverse squares, is 203 cm⁻¹.", "The lowest optical vibration's kinetic energy is 60% Yb, 30% Nb and 10% O, and the highest one's 96% O.", "Where the gap without exact exchange is narrow or closed, as it is here, HSE06's electronic permittivity can be far off.", "The structure's symmetry forbids piezoelectricity.", "For comparison, the crystal was relaxed again and calculated wholly in PBEsol, with a U of 5.4 eV on Yb. Its volume there is 1.5% smaller. Its gap on the k-mesh is then 1.62 eV. That gives a mean electronic permittivity of 5.18 and a static one of 20.6, with the lowest vibration at 115 cm⁻¹. That relaxation, and any run in PBEsol with phonons or Berry phases, count in this record's times, but not in its values.", "The remaining notes are on the crystal's structure and ground state.", "The magnetic order is undecided, since the lowest states are too close to rank with confidence.", "The gap depends on the order: in r²SCAN and on the same k-points, another state, with opposed spins and no net moment, has a gap that is 0.10 eV wider."]}, "run_times": {"this_property": ["r²SCAN finite-difference Γ-point phonons with their ground state (12 atoms, 144 k-points, spin-polarised): 9.7 min on 16 vCPUs (AMD EPYC).", "r²SCAN single point with Berry-phase polarisation, 19 runs (12 atoms, 8×8×8 k-mesh, spin-polarised): 94 s to 4.9 min each on 16 vCPUs (AMD EPYC), summing to 72 min.", "HSE06 single point (12 atoms, 60 k-points, spin-polarised): 4.3 min on 16 vCPUs (AMD EPYC).", "HSE06 DFPT permittivity and Born charges with their ground state (12 atoms, 60 k-points, spin-polarised): 22 min on 32 vCPUs (AMD EPYC).", "PBEsol+U single point, 5 runs (12 atoms, spin-polarised): from 13 s (36 k-points, light settings) to 89 s (288 k-points) on 4 vCPUs (AMD EPYC), summing to 2.8 min.", "PBEsol+U search for the lowest filling of the orbitals, 2 runs (12 atoms, spin-polarised, light settings): 10 s (3×3×3 k-mesh) and 42 s (16 k-points) on 4 vCPUs (AMD EPYC).", "PBEsol+U relaxation (12 atoms, 75 k-points, spin-polarised, 9 steps): 53 s on 16 vCPUs (AMD EPYC).", "PBEsol+U single point with band energies, 2 runs (12 atoms, 288 k-points, spin-polarised): 30 s (bands at 29 k-points) and 38 s (bands at 143 k-points) on 16 vCPUs (AMD EPYC).", "PBEsol+U DFPT Γ-point phonons, permittivity and Born charges with their ground state (12 atoms, 120 k-points, 288-point k-mesh for the field's response in a reduced basis, spin-polarised): 8.8 min on 16 vCPUs (AMD EPYC).", "Together these used 38 vCPU-hours."]}}